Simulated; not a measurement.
{"formula": "BiP3O9", "space_group": "P2_1/c", "property": "refractive index and optical absorption", "method": {"name": "r²SCAN by independent particles, moved to HSE06's gap, without excitons, local fields, phonons or spin–orbit coupling", "program": "dft", "known_error": "In our tests on 54 crystals with direct gaps over 1.2 eV, it missed the refractive index measured below the gap by 3% on average, while Abbe numbers were about a quarter too high, and absorption near the edge was often only half the measured."}, "notes": ["If p, d or f levels of Bi form a band edge, spin–orbit coupling mixes them, which can brighten a weak or forbidden transition, though not one that parity forbids, and can shrink the spread between polarisations.", "The onsets share the error of HSE06's gap. In our tests on 56 compounds of Tl, Pb or Bi, HSE06 without spin–orbit coupling missed the measured gap by 0.5 eV on average, and was usually too wide.", "Coordinates of k are in the reciprocal axes of the conventional cell.", "The remaining notes are on the crystal's structure and ground state.", "With spin–orbit coupling a gap in r²SCAN is usually too narrow, so it needn't be nearer the real one than the gap without."], "caution": "Some of these results are doubtful; see the notes after them.", "values": {"refractive_index_at_long_wavelengths": 1.72, "electronic_permittivity": 2.96, "refractive_index_at_589_nm": 1.74, "refractive_index_at_589_nm_by_polarisation": {"at 11° from a": 1.73, "along b": 1.75, "at 14° from c": 1.75}, "birefringence_at_long_wavelengths": 0.017, "birefringence_at_589_nm": 0.018, "abbe_number": 50, "onset_of_direct_absorption_at_1_per_μm_eV": 6.26, "onset_above_band_gap_eV": 0.05, "onset_of_direct_absorption_at_10_per_μm_eV": 6.5, "direct_absorption_at_589_nm_per_μm": 0, "efficiency_of_an_ideal_solar_cell_0.5_μm_thick_by_direct_absorption_percent": 0.0}, "structure": {"cell": {"a": 7.19, "b": 6.946, "c": 13.769, "beta": 93.43}, "sites": [["Bi", "4e", 0.242, 0.1366, 0.0677], ["P", "4e", 0.234, 0.6859, 0.3637], ["P", "4e", 0.2939, 0.1023, 0.3235], ["P", "4e", 0.2943, 0.6079, 0.1588], ["O", "4e", 0.0869, 0.6113, 0.4273], ["O", "4e", 0.189, 0.5946, 0.8428], ["O", "4e", 0.1978, 0.5866, 0.2602], ["O", "4e", 0.207, 0.0343, 0.5886], ["O", "4e", 0.2162, 0.1786, 0.228], ["O", "4e", 0.2838, 0.2312, 0.4083], ["O", "4e", 0.2981, 0.6863, 0.6307], ["O", "4e", 0.4299, 0.6596, 0.4032], ["O", "4e", 0.4991, 0.5302, 0.1898]], "relaxed_in": "r²SCAN", "starting_structure": "a measured one from the Crystallography Open Database"}, "ground_state": {"method": "r²SCAN", "program": "dft", "energy_above_hull_meV_per_atom": 0, "magnetic_order": "none"}, "notes_on_the_results": {"notes": ["Every transition is moved up by 0.88 eV, which makes the least direct gap 6.24 eV, as in HSE06. The band gap in HSE06 is 6.21 eV, and without phonons nothing is absorbed between the two.", "The transition across r²SCAN's least direct gap, at a point near k = (0.5, 0.25, 0), is weak: its Kane energy 2|p|²/m is 0.36 eV, as a mean over polarisations. The first transition at that point whose mean Kane energy is 1 eV or more lies 0.25 eV higher.", "Some polarisation reaches 1 per μm at 6.24 eV, and at 6.39 eV all of them do, a spread of 0.15 eV. The first polarisation lies at 23° from a and the last at 20° from c, 89° apart.", "Up to 13 eV, the mean ε₂, smoothed, has peaks of 3.4 at 7.3 eV and 3.2 at 11.2 eV.", "Spin–orbit coupling, which is left out, narrows the least direct gap by 1.09 eV, and may move the onsets by as much.", "The remaining notes are on the crystal's structure and ground state.", "The ground state's band edges weren't searched for again with spin–orbit coupling, so its gap with that may be too wide.", "Without spin–orbit coupling, a wide gap in r²SCAN of an oxide of Bi is typically within about 10% of the measured edge of absorption."]}, "run_times": {"this_property": ["HSE06 single point with band energies (52 atoms, 8 k-points, bands at 6 k-points): 66 s on 16 vCPUs (AMD EPYC).", "r²SCAN single point with independent-particle optics, 2 runs (52 atoms, 24 k-points): 26 s (1 k-point for the optics, 95 empty bands) and 16 min (149 empty bands) on 16 vCPUs (AMD EPYC).", "Together these used 4.8 vCPU-hours."]}}